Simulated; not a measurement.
{"formula": "LiGdAuAl", "space_group": "F-43m", "property": "effective masses", "method": {"name": "r²SCAN without spin–orbit coupling or phonons, as the bare bands' conductivity masses, averaged over each edge's carriers at 300 K", "program": "The DFT code and BoltzTraP2 26.3.1", "known_error": "We have no test on magnets, whose masses depend strongly on the functional."}, "notes": ["The distance to the next band is the least at one k-point, among the states within 0.1 eV of the edge.", "The masses are averaged over magnetic domains.", "Spin–orbit coupling on its heavy atoms can change the masses markedly.", "The moments are held in their order, which a real crystal may have lost at 300 K. Another order, even of nearly the same energy, can halve or double a heavy mass.", "The magnetic cell is 4 times as large as the crystal's primitive cell. That folds the bands, so the next band can be the same one, brought from another wavevector.", "The remaining notes are on the crystal's structure and ground state.", "In an intermetallic compound, boride, carbide or silicide of a transition metal, the gap in r²SCAN can be too wide as well as too narrow.", "r²SCAN can choose the wrong magnetic order, or give one to a crystal that really has none."], "values": {"electron_mass_mₑ": 0.5, "electron_density_of_states_mass_mₑ": 1.2, "effective_density_of_conduction_states_at_300_K_per_cm3": 3.4e+19, "distance_to_the_next_conduction_band_of_its_spin_eV": 0.0, "hole_mass_mₑ": 0.4, "hole_density_of_states_mass_mₑ": 1.5, "effective_density_of_valence_states_at_300_K_per_cm3": 4.6e+19, "distance_to_the_next_valence_band_of_its_spin_eV": 0.29}, "structure": {"cell": {"a": 6.712}, "sites": [["Li", "4a", 0, 0, 0], ["Gd", "4c", 0.25, 0.25, 0.25], ["Au", "4b", 0.5, 0.5, 0.5], ["Al", "4d", 0.75, 0.75, 0.75]], "relaxed_in": "r²SCAN", "starting_structure": "a calculated one from the Alexandria database"}, "ground_state": {"method": "r²SCAN", "program": "dft", "energy_above_hull_meV_per_atom": 11, "magnetic_order": "antiferromagnetic"}, "run_times": {"this_property": ["r²SCAN single point with band energies, 6 runs (16 atoms, 128 k-points, spin-polarised): from 32 s (bands at 27 k-points) to 3.4 min (bands at 320 k-points) on 16 vCPUs (Intel Xeon), summing to 12 min.", "BoltzTraP2, band interpolation and Boltzmann transport (16 atoms, 14 bands, 656 irreducible k-points): 17 s on 4 vCPUs (AMD EPYC).", "Together these used 3.1 vCPU-hours."]}}